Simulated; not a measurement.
{"formula": "Gd3InO6", "space_group": "Cmc2_1", "property": "dielectric response", "method": {"name": "r²SCAN finite displacements for the vibrations and the Born charges, by forces and Berry phases, and HSE06 perturbation theory for the electronic permittivity, at 0 K, in its magnetic order", "program": "dft", "known_error": "In our tests of this method on magnetic insulators in which HSE06 gave a value, most of them with a U, the electronic permittivity was typically 5% from the measured one (12 crystals, whose mean errors reached 10%), and the static one typically 7% (15, many measured at room temperature, whose mean errors reached 21%)."}, "notes": ["Perturbation theory here doesn't take r²SCAN with spin, so the electronic permittivity is HSE06's, on the same structure.", "The indices and the reflectance, at normal incidence, hold well below the gap and above the vibrations, and the polarisability is by Clausius and Mossotti's relation. A single permittivity is a mean over directions, and the single index and the reflectance follow from the mean electronic permittivity. The principal indices are listed lowest first, and the birefringence is their spread.", "Tensors have x along a and y in the plane of a and b, and a Born tensor is that of the atom at its site's listed position, with a row for each direction of the field. An element's sites are numbered in the structure's order.", "The listed frequencies are harmonic, at Γ and transverse, with each degenerate set given once. Stability away from Γ wasn't calculated.", "The static permittivity is for a cell that keeps its shape, so it leaves out any part from a piezoelectric strain.", "The remaining notes are on the crystal's structure and ground state.", "The gap in r²SCAN is typically 20 to 30% too narrow, by our tests.", "r²SCAN can choose the wrong magnetic order, or give one to a crystal that really has none."], "caution": "The crystal's structure or ground state is in some doubt; see the notes after the results.", "structure": {"cell": {"a": 9.037, "b": 11.318, "c": 5.633}, "sites": [["Gd", "4a", 0, 0.1014, 0], ["Gd", "8b", 0.1957, 0.3939, 0.0521], ["In", "4a", 0, 0.3166, 0.5689], ["O", "4a", 0, 0.2807, 0.2169], ["O", "4a", 0, 0.4734, 0.7641], ["O", "8b", 0.1604, 0.0176, 0.2757], ["O", "8b", 0.1635, 0.2347, 0.7705]], "relaxed_in": "r²SCAN", "starting_structure": "a calculated one from the Alexandria database"}, "values": {"static_permittivity": 15.7, "electronic_permittivity": 4.01, "ionic_permittivity": 11.7, "refractive_index": 2.0, "principal_refractive_indices": [1.972, 1.99, 2.042], "birefringence": 0.07, "reflectance_below_the_gap": 0.111, "electronic_polarisability_Å3_per_formula_unit": 17.2, "static_permittivity_tensor": [[15.6, 0, 0], [0, 15.5, 0], [0, 0, 15.9]], "electronic_permittivity_tensor": [[3.89, 0, 0], [0, 3.96, 0], [0, 0, 4.17]], "born_charges_e": [{"site": "Gd1", "mean": 3.85, "tensor": [[3.72, 0, 0], [0, 3.9, -0.12], [0, -0.04, 3.94]]}, {"site": "Gd2", "mean": 3.88, "tensor": [[3.94, 0.35, 0.26], [0.23, 3.83, -0.08], [0.16, -0.12, 3.86]]}, {"site": "In", "mean": 2.98, "tensor": [[2.66, 0, 0], [0, 2.95, -0.18], [0, -0.08, 3.34]]}, {"site": "O1", "mean": -2.38, "tensor": [[-2.15, 0, 0], [0, -2.42, -0.11], [0, -0.08, -2.55]]}, {"site": "O2", "mean": -2.34, "tensor": [[-2.3, 0, 0], [0, -2.43, 0.11], [0, 0.17, -2.3]]}, {"site": "O3", "mean": -2.56, "tensor": [[-2.63, -0.06, -0.24], [-0.04, -2.27, -0.15], [-0.13, -0.14, -2.77]]}, {"site": "O4", "mean": -2.38, "tensor": [[-2.28, 0.31, 0.13], [0.37, -2.56, -0.32], [0.27, -0.33, -2.31]]}], "infrared_active_frequencies_cm-1": [65, 89, 107, 108, 114, 119, 122, 134, 139, 147, 157, 173, 174, 194, 208, 223, 226, 234, 267, 269, 272, 305, 310, 317, 328, 347, 360, 361, 364, 386, 387, 396, 409, 446, 468, 493, 503, 524, 535, 542, 558, 593, 596, 604], "permittivity_that_each_adds": [0.41, 0.07, 0.16, 0.02, 0.03, 0.05, 0.0, 0.0, 0.34, 0.15, 0.72, 0.03, 0.16, 0.11, 0.07, 0.22, 0.01, 0.17, 2.89, 0.17, 2.83, 0.02, 0.23, 1.74, 0.0, 0.02, 0.12, 0.14, 0.0, 0.05, 0.27, 0.1, 0.01, 0.02, 0.0, 0.06, 0.07, 0.0, 0.0, 0.1, 0.0, 0.09, 0.01, 0.0], "other_optical_frequencies_cm-1": [59, 105, 120, 128, 153, 223, 278, 328, 345, 361, 388, 493, 549], "highest_polar_longitudinal_frequency_cm-1": 646}, "ground_state": {"method": "r²SCAN", "program": "dft", "energy_above_hull_meV_per_atom": 45, "magnetic_order": "antiferromagnetic", "kind_of_order_is_decided_in_this_method": false}, "notes_on_the_results": {"notes": ["Of the 11.7 that the ions add to the mean permittivity, 2.89 comes from the vibration at 267 cm⁻¹ (kinetic energy 81% O and 16% Gd), 2.83 from that at 272 cm⁻¹ (85% O and 12% Gd) and 1.74 from that at 317 cm⁻¹ (91% O). The lowest vibration that adds 0.1 or more is at 65 cm⁻¹ (66% In, 22% Gd and 13% O), and adds 0.41. The polar vibrations' mean frequency, weighted by what each adds and taken over inverse squares, is 195 cm⁻¹.", "The lowest optical vibration's kinetic energy is 49% Gd and 45% In, and the highest one's 95% O.", "For comparison, the crystal was relaxed again and calculated wholly in PBEsol. Its volume there is 2.1% smaller. Its gap on the k-mesh is then 2.19 eV. That gives a mean electronic permittivity of 4.88 and a static one of 17.2, with the lowest vibration at 57 cm⁻¹. That relaxation, and any run in PBEsol with phonons or Berry phases, count in this record's times, but not in its values.", "The remaining notes are on the crystal's structure and ground state.", "Another structure of this formula, one from the Materials Project in space group R-3, lies 37 meV per atom below the crystal.", "The magnetic order is undecided, since the lowest states are too close to rank with confidence.", "The gap depends on the order: in r²SCAN and on the same k-points, another state, with a net moment of 7.0 μB per formula unit, has a gap that is 0.07 eV wider."]}, "run_times": {"this_property": ["r²SCAN finite-difference Γ-point phonons with their ground state (20 atoms, 54 k-points, spin-polarised): 18 min on 16 vCPUs (AMD EPYC).", "r²SCAN single point with Berry-phase polarisation, 35 runs (20 atoms, 80 k-points, spin-polarised): 20 to 49 s each on 16 vCPUs (AMD EPYC), summing to 20 min.", "HSE06 single point (20 atoms, 16 k-points, spin-polarised): 53 s on 16 vCPUs (AMD EPYC).", "HSE06 DFPT permittivity and Born charges with their ground state (20 atoms, 16 k-points, further k-points of its own for the field's response, spin-polarised): 8.1 min on 32 vCPUs (AMD EPYC).", "PBEsol single point (20 atoms, 36 k-points, spin-polarised): 37 s on 4 vCPUs (AMD EPYC).", "PBEsol single point (20 atoms, 180 k-points, spin-polarised): 30 s on 16 vCPUs (AMD EPYC).", "PBEsol relaxation (20 atoms, 36 k-points, spin-polarised, 6 steps): 18 s on 16 vCPUs (AMD EPYC).", "PBEsol single point with band energies, 2 runs (20 atoms, 180 k-points, spin-polarised): 33 s (bands at 10 k-points) and 57 s (bands at 77 k-points) on 16 vCPUs (AMD EPYC).", "PBEsol DFPT Γ-point phonons, permittivity and Born charges with their ground state (20 atoms, 54 k-points, further k-points of its own for the field's response, spin-polarised): 3.4 min on 16 vCPUs (AMD EPYC).", "Together these used 16 vCPU-hours."]}}